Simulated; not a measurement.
{"formula": "CeGdSbI2", "space_group": "P3m1", "property": "band gap", "method": {"name": "HSE06, without phonons or spin–orbit coupling", "program": "dft", "known_error": "In our tests HSE06 left no gap in two magnets that are measured to have one of about 1 eV or more."}, "notes": ["The calculation keeps the crystal's symmetry, so it could miss a gap that needs orbitals or charges to order, or atoms to pair.", "The remaining notes are on the crystal's structure and ground state.", "r²SCAN leaves the 4f electron of trivalent Ce at the Fermi level, which can make an insulator a metal. A partly filled 4f shell has several states in r²SCAN, and a calculation can end in one that is up to 0.1 eV per atom above the lowest.", "Without a U, r²SCAN+rVV10 can turn an insulating oxide or halide with moments into a metal.", "r²SCAN+rVV10 can give a metal moments that are too large, or that the real one lacks, and can choose the wrong order."], "values": {"band_gap_eV": 0.0}, "structure": {"cell": {"a": 4.422, "c": 10.857}, "sites": [["Ce", "1a", 0, 0, 0], ["Gd", "1b", "1/3", "2/3", 0.3227], ["Sb", "1c", "2/3", "1/3", 0.1683], ["I", "1a", 0, 0, 0.4995], ["I", "1b", "1/3", "2/3", 0.8129]], "relaxed_in": "r²SCAN+rVV10", "starting_structure": "a calculated one from the Open Quantum Materials Database"}, "ground_state": {"method": "r²SCAN+rVV10", "program": "dft", "energy_above_hull_meV_per_atom": 2, "band_gap_eV": 0.0, "band_gap_with_spin_orbit_eV": 0.0, "magnetic_order": "antiferromagnetic"}, "run_times": {"this_property": ["HSE06 single point with band energies (10 atoms, 36 k-points, bands at 9 k-points, spin-polarised): 65 min on 16 vCPUs (Intel Xeon).", "HSE06 single point with band energies (10 atoms, 36 k-points, bands at 9 k-points, spin-polarised): 5.6 min on 32 vCPUs (AMD EPYC).", "PBEsol+U single point, 2 runs (10 atoms, 10 k-points, spin-polarised): 31 s to 2.0 min each on 4 vCPUs (Intel Xeon).", "PBEsol+U search for the lowest filling of the orbitals (10 atoms, 10 k-points, spin-polarised, light settings): 2.3 min on 4 vCPUs (Intel Xeon).", "Together these used 21 vCPU-hours."]}}